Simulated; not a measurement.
{"formula": "MgMnV2O6", "space_group": "Cm", "property": "orbital make-up of the electronic states", "method": {"name": "r²SCAN+U (U = 1.7 eV on Mn and 1 eV on V), with Löwdin's projections of the states", "program": "our DFT code", "known_error": "In our tests on eleven compounds of Cr to Ni, VASP's U, which acts on other orbitals than our DFT code's, gave the d states 1 to 9 points more of the valence edge, in one made the lowest empty state another band's, and moved the d states' centre up by up to 0.4 eV and the anion's p down by up to 0.6 in the five where those were compared, while another choice of orbitals often changes a share by 10 to 60% of itself."}, "notes": ["Our DFT code projects the states on free atoms' orbitals, made orthogonal by Löwdin's method, and our own script averages over energy, so counts and shares are approximate.", "A shell's centre is the mean energy of the middle 80% of its filled states, over all its element's atoms, and its marks are the means around their 10% and 90% points. Its count includes its share of the bonds, so a formally empty shell has one too.", "What a shell has below the lowest energy that is counted, as in the 2s bands of N, O and F, is left out, so its count can be short.", "Energies are from the valence-band top, and states are counted down to −12 eV. A shell may have gaps between its marks, so its centre is a mean and needn't be a level. Weight in a distant band can pull a mark far out, and the centre too.", "The U lowers the filled states of the shell that it acts on and raises the empty ones, so these figures depend on its size.", "The shares of the highest filled and the lowest empty state are means over any states that are degenerate with them. Those within 0.3 eV can differ, since a flatter band nearby can outweigh that state.", "The rest of the states lies in shells that aren't named, such as most elements' outer s, or in no orbital, as between the atoms. Most metals' empty p shells aren't projected on, so their neighbours' counts and shares take in part of that weight.", "The remaining notes are on the crystal's structure and ground state.", "In our tests on oxides, the gap in r²SCAN with a U missed measured ones by 0.5 eV on average, and was about as often too wide as too narrow.", "r²SCAN+U can choose the wrong magnetic order, or give one to a crystal that really has none."], "caution": "The crystal's structure or ground state is in some doubt; see the notes after the results.", "structure": {"cell": {"a": 10.878, "b": 3.762, "c": 7.448, "beta": 109.48}, "sites": [["Mg", "2a", 0, 0, 0], ["Mn", "2a", 0.3475, 0, 0.6882], ["V", "2a", 0.3521, 0, 0.1777], ["V", "2a", 0.9948, 0, 0.4987], ["O", "2a", 0.155, 0, 0.5675], ["O", "2a", 0.1912, 0, 0.0999], ["O", "2a", 0.4329, 0, 0.4532], ["O", "2a", 0.4302, 0, -0.0127], ["O", "2a", 0.9144, 0, 0.2217], ["O", "2a", 0.9314, 0, 0.7068]], "relaxed_in": "r²SCAN+U (U = 1.7 eV on Mn and 1 eV on V)", "starting_structure": "a calculated one from the Materials Project"}, "values": {"filled_shells": {"Mn 3d": {"electrons_per_atom": 5.2, "centre_eV": -2.51, "lower_mark_eV": -5.2, "upper_mark_eV": -0.6}, "V 3d": {"electrons_per_atom": 3.0, "centre_eV": -3.47, "lower_mark_eV": -5.9, "upper_mark_eV": -0.1}, "O 2p": {"electrons_per_atom": 5.0, "centre_eV": -3.99, "lower_mark_eV": -5.8, "upper_mark_eV": -2.2}}, "shares_within_0.3_eV_of_the_valence_band_top_percent": {"V 3d": 65, "O 2p": 23, "Mn 3d": 9, "the rest": 3}, "shares_within_0.3_eV_of_the_conduction_band_bottom_percent": {"V 3d": 73, "O 2p": 21, "Mn 3d": 1, "the rest": 5}, "shares_of_the_highest_filled_state_percent": {"V 3d": 63, "O 2p": 29, "Mn 3d": 6, "the rest": 2}, "shares_of_the_lowest_empty_state_percent": {"V 3d": 74, "O 2p": 20, "Mn 3d": 1, "the rest": 4}}, "ground_state": {"method": "r²SCAN+U", "program": "our DFT code", "energy_above_hull_meV_per_atom": 36, "magnetic_order": "antiferromagnetic"}, "notes_on_the_results": {"notes": ["The remaining notes are on the crystal's structure and ground state.", "The crystal's relaxation moved far from the starting structure.", "The electrons with a U may settle in several states, and this is the lowest that a search found in this cell."]}, "run_times": {"this_property": ["Our DFT code, r²SCAN+U single point with density of states (20 atoms, 80 k-points, 704-point k-mesh for the density of states, spin-polarised): 3.2 min on 16 vCPUs (AMD EPYC)."]}}